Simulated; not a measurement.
{"material": "amorphous SiO₂/largely crystalline HfO₂ with an oxide layer of 50% Bi and 50% Rb", "family": "dipole layers between amorphous silica and largely crystalline hafnia", "design": {"dopant": "Rb", "codopant": "Bi", "share": 50}, "added_cations_1e14_per_cm2": {"Bi": 3.63, "Rb": 3.63}, "method": "Learned potentials made this structure. NEP89 quenched the two films, and PET-MAD relaxed them, and then, with every mass set to 25 u, melted the middle of the stack at 5000 K, held it at 3200 K for 4.5 ps, cooled it to 1400 K in 9 ps and then to 100 K, and relaxed it. r²SCAN at 500 eV (PAW, Γ point, dipole correction) then relaxed it for up to 12 steps, towards 0.12 eV/Å. Atoms tagged 0 stayed where the potentials put them, and those tagged 2 moved as one body. The undoped stacks' and crystalline oxides' values were calculated beforehand in the DFT code, with the same PAW files. A threshold shift is the vacuum step of a blank, which is the same stack with a layer of HfO₂, less this stack's.", "check_against_measurements": "This method missed its check: for six elements, differences between mean shifts were 0.32 V off, where 0.25 was allowed and predicting no change gives 0.44. That supports a large change's direction, and not its size. The other quantities are unchecked. No measured shift was compared for Bi. No measured shift was compared for Rb.", "limits": "There is no silicon channel, gate metal or fixed charge, and the layer was put at the interface by hand. The potentials have no explicit long-range electrostatics. PET-MAD's energies favour large dipoles more than r²SCAN's do, so it probably exaggerates differences between layers. The slab's free faces can set its gap. The melt's height is fixed by an assumed volume for each oxide, which the added thickness mostly repeats.", "note": "This is one small glass. Its step scatters from glass to glass by 0.6 to 1.2 V, depending on the layer, so only the mean of many is a prediction. A state's shares are as the DFT code divides it among the atoms, and another division would give other shares.", "zero_of_the_shifts": "The blank only adds HfO₂ to HfO₂, which should shift nothing, yet its vacuum step lies 0.26 ± 0.05 V from that of the stack with no layer, for an unknown cause. So the zero of these shifts is unsure by about that much, and those from the blank were mostly more negative than the measured ones.", "threshold_shift_of_all_cells_V": {"mean": -1.422, "standard_error": 0.084, "cells": 125, "mean_from_the_stack_with_no_layer": -1.171}, "r2SCAN": {"vacuum_step_hafnia_less_silica_eV": -0.08, "slab_gap_eV": 2.919, "highest_filled_state_shares": {"O": 0.78, "Si": 0.0, "Hf": 0.04, "Rb": 0.0, "Bi": 0.18}, "lowest_empty_state_shares": {"O": 0.4, "Si": 0.01, "Hf": 0.05, "Rb": 0.05, "Bi": 0.49}, "threshold_shift_V": -0.871, "largest_force_left_eV_per_angstrom": 0.088, "dopants": {"Bi": {"effective_coordination_number": 4.15, "oxygen_bond_angstrom": 2.246, "share_of_its_oxygens_on_Si": 0.13, "share_of_its_oxygens_on_Hf": 0.8}, "Rb": {"effective_coordination_number": 6.99, "oxygen_bond_angstrom": 3.052, "share_of_its_oxygens_on_Si": 0.59, "share_of_its_oxygens_on_Hf": 0.37}}, "Si_O_Si_bridges": 46, "oxygens_on_one_Si": 4, "O_O_bonds": 0}, "structure_from_the_learned_potentials": {"cell_angstrom": [10.5, 10.5, 29.0], "elements": "O O O O Si O O Si O O O Si O O Si O O Si O O O O O O O O O O Si O Si O Si O O Si O Si O O O O Si O Si O O Si O O Si Si Si O O Si O O O O O Si Si O Si Si O Si Si Si O O O O O O O O O O Hf Hf Hf Hf Hf O Hf O O Hf Hf O O O O O O O O Hf O O O Hf Hf O Hf O O Hf Hf O Hf O O Hf O O O O O O Hf O O Hf Hf Hf O O Hf Hf Hf O Hf O O O O O O O O O O Rb O Rb O Bi O Bi Bi Bi Rb O O O O Rb", "tags": "0100001010110000100011001011011001110111011010101010100011111110001101102121212122212111221212222211221212211112222121111221121121112222111112211111111111111111", "positions_angstrom": [[1.927, 1.31, 7.398], [8.97, 5.923, 14.159], [3.949, 4.829, 5.627], [0.362, 1.265, 5.277], [1.901, 1.433, 5.765], [4.692, 8.739, 5.143], [6.905, 5.384, 12.552], [2.369, 4.428, 5.757], [0.633, 1.07, 11.992], [0.579, 6.617, 7.2], [0.72, 6.319, 11.594], [6.587, 6.189, 11.194], [9.398, 4.539, 6.978], [5.057, 4.369, 7.827], [8.849, 8.543, 5.822], [2.846, 0.21, 5.25], [1.194, 8.969, 11.701], [0.757, 1.27, 8.514], [10.086, 7.746, 5.101], [2.122, 8.178, 5.622], [9.235, 9.56, 12.197], [9.15, 4.758, 11.616], [7.41, 8.107, 5.19], [7.438, 3.297, 8.203], [2.928, 2.066, 10.816], [5.612, 6.641, 6.436], [4.918, 7.876, 9.211], [2.642, 7.366, 10.293], [5.364, 5.053, 6.396], [0.994, 3.731, 11.668], [4.397, 2.643, 11.384], [6.166, 9.104, 7.261], [8.04, 3.655, 6.726], [4.222, 3.685, 12.512], [0.124, 4.96, 9.344], [9.801, 8.922, 8.722], [9.86, 1.13, 7.71], [0.31, 10.027, 12.553], [5.098, 1.206, 11.797], [0.608, 2.254, 9.715], [2.357, 2.89, 5.203], [8.564, 9.477, 9.645], [8.376, 4.881, 13.102], [6.804, 4.389, 5.915], [1.382, 2.244, 11.153], [1.598, 4.3, 7.212], [4.263, 9.139, 11.46], [5.981, 8.136, 5.953], [6.801, 9.898, 11.526], [1.528, 5.65, 5.002], [5.302, 10.32, 11.046], [9.491, 1.085, 6.122], [6.126, 3.995, 9.005], [8.904, 10.156, 5.671], [3.611, 9.394, 7.449], [0.962, 7.053, 5.683], [5.387, 3.036, 10.07], [0.004, 7.743, 9.605], [7.632, 7.467, 11.146], [0.558, 10.055, 8.862], [6.693, 5.295, 9.834], [8.102, 9.024, 11.131], [4.16, 7.737, 10.633], [8.875, 8.168, 7.396], [4.966, 9.235, 8.34], [0.256, 5.11, 7.716], [5.032, 6.645, 11.439], [0.119, 4.952, 10.985], [3.306, 9.262, 5.849], [1.128, 7.658, 10.778], [5.224, 10.439, 9.408], [8.444, 2.309, 5.902], [2.524, 6.585, 23.936], [10.057, 9.147, 16.554], [2.52, 1.336, 23.939], [4.8, 0.542, 18.059], [6.022, 9.025, 23.995], [2.5, 0.681, 20.27], [4.269, 1.375, 21.985], [3.914, 8.449, 19.015], [9.522, 5.214, 22.464], [4.272, 2.628, 23.569], [0.773, 7.877, 23.566], [9.492, 4.058, 18.682], [7.771, 7.878, 23.566], [0.305, 0.598, 18.067], [0.597, 6.863, 19.82], [9.558, 0.142, 20.309], [7.771, 1.378, 21.984], [0.772, 2.627, 23.567], [0.654, 1.521, 19.802], [2.522, 9.026, 23.998], [1.014, 8.462, 18.826], [0.773, 4.099, 22.178], [0.768, 1.377, 21.983], [2.522, 3.777, 23.996], [9.52, 6.582, 23.937], [7.769, 6.628, 21.982], [0.115, 5.868, 18.1], [0.578, 0.307, 16.0], [6.02, 6.584, 23.936], [9.522, 3.773, 23.99], [2.491, 5.822, 20.026], [2.524, 10.464, 22.47], [9.593, 9.367, 18.533], [6.022, 1.335, 23.939], [6.022, 5.214, 22.466], [9.392, 2.633, 20.142], [9.469, 5.383, 20.327], [7.786, 6.776, 19.796], [4.466, 1.66, 16.43], [7.771, 9.351, 22.179], [6.022, 10.464, 22.469], [9.522, 9.022, 23.99], [6.022, 3.776, 23.993], [7.743, 1.462, 19.81], [4.27, 6.625, 21.98], [7.881, 8.081, 18.109], [6.149, 7.943, 20.005], [9.411, 4.194, 16.52], [6.083, 5.397, 20.347], [4.272, 4.099, 22.179], [4.271, 7.876, 23.566], [7.762, 0.074, 18.32], [5.352, 3.468, 16.675], [7.772, 2.628, 23.567], [6.093, 9.302, 18.453], [5.968, 4.039, 18.575], [4.272, 9.349, 22.18], [4.627, 5.62, 18.286], [4.364, 1.429, 19.862], [4.464, 6.768, 19.898], [9.523, 10.464, 22.467], [0.776, 9.35, 22.18], [2.522, 5.214, 22.466], [7.771, 4.1, 22.178], [5.997, 0.121, 20.323], [7.713, 5.41, 18.248], [7.765, 2.859, 18.216], [9.408, 7.955, 20.119], [2.708, 6.58, 16.584], [9.522, 1.332, 23.939], [0.771, 6.625, 21.982], [3.927, 3.071, 18.817], [0.901, 3.278, 18.813], [8.117, 2.013, 11.089], [0.638, 10.018, 14.09], [7.526, 9.413, 14.982], [6.072, 2.658, 20.068], [7.85, 2.6, 15.702], [8.269, 3.375, 13.649], [3.095, 8.547, 17.069], [2.612, 4.761, 17.913], [9.109, 6.303, 16.453], [0.902, 3.645, 14.563], [9.633, 1.472, 15.484], [5.274, 8.626, 16.763], [5.898, 1.077, 15.337], [2.492, 1.269, 15.961], [4.703, 5.514, 14.444]]}, "structure_after_r2SCAN": {"cell_angstrom": [10.5, 10.5, 29.0], "elements": "O O O O Si O O Si O O O Si O O Si O O Si O O O O O O O O O O Si O Si O Si O O Si O Si O O O O Si O Si O O Si O O Si Si Si O O Si O O O O O Si Si O Si Si O Si Si Si O O O O O O O O O O Hf Hf Hf Hf Hf O Hf O O Hf Hf O O O O O O O O Hf O O O Hf Hf O Hf O O Hf Hf O Hf O O Hf O O O O O O Hf O O Hf Hf Hf O O Hf Hf Hf O Hf O O O O O O O O O O Rb O Rb O Bi O Bi Bi Bi Rb O O O O Rb", "tags": "0100001010110000100011001011011001110111011010101010100011111110001101102121212122212111221212222211221212211112222121111221121121112222111112211111111111111111", "positions_angstrom": [[1.927, 1.31, 7.398], [9.176, 5.55, 14.017], [3.949, 4.829, 5.627], [0.362, 1.265, 5.277], [1.901, 1.433, 5.765], [4.692, 8.739, 5.143], [6.967, 5.311, 12.534], [2.369, 4.428, 5.757], [0.703, 1.011, 12.046], [0.579, 6.617, 7.2], [0.642, 6.279, 11.548], [6.642, 6.146, 11.199], [9.398, 4.539, 6.978], [5.057, 4.369, 7.827], [8.849, 8.543, 5.822], [2.846, 0.21, 5.25], [1.224, 8.95, 11.503], [0.757, 1.27, 8.514], [10.086, 7.746, 5.101], [2.122, 8.178, 5.622], [9.268, 9.52, 12.133], [9.146, 4.541, 11.479], [7.41, 8.107, 5.19], [7.438, 3.297, 8.203], [2.972, 2.007, 10.82], [5.612, 6.641, 6.436], [4.898, 7.863, 9.183], [2.675, 7.208, 10.311], [5.364, 5.053, 6.396], [1.067, 3.697, 11.657], [4.439, 2.596, 11.387], [6.166, 9.104, 7.261], [8.04, 3.655, 6.726], [4.255, 3.627, 12.521], [0.164, 4.906, 9.323], [9.824, 8.896, 8.703], [9.86, 1.13, 7.71], [0.361, 9.919, 12.468], [5.165, 1.167, 11.772], [0.627, 2.19, 9.757], [2.357, 2.89, 5.203], [8.582, 9.435, 9.621], [8.401, 4.617, 12.983], [6.804, 4.389, 5.915], [1.433, 2.187, 11.184], [1.598, 4.3, 7.212], [4.222, 9.12, 11.405], [5.981, 8.136, 5.953], [6.794, 9.774, 11.486], [1.528, 5.65, 5.002], [5.311, 10.27, 11.037], [9.491, 1.085, 6.122], [6.127, 3.987, 9.007], [8.904, 10.156, 5.671], [3.611, 9.394, 7.449], [0.962, 7.053, 5.683], [5.395, 3.02, 10.06], [0.047, 7.684, 9.511], [7.726, 7.386, 11.132], [0.561, 10.038, 8.814], [6.702, 5.288, 9.812], [8.129, 8.956, 11.1], [4.175, 7.688, 10.624], [8.875, 8.168, 7.396], [4.966, 9.235, 8.34], [0.256, 5.11, 7.716], [5.111, 6.659, 11.438], [0.132, 4.867, 10.963], [3.306, 9.262, 5.849], [1.144, 7.569, 10.707], [5.244, 10.432, 9.398], [8.444, 2.309, 5.902], [2.363, 6.017, 23.702], [9.911, 8.684, 16.32], [2.359, 0.768, 23.705], [4.658, 0.0, 17.817], [5.861, 8.457, 23.761], [2.342, 0.137, 20.032], [4.108, 0.807, 21.751], [3.739, 7.91, 18.812], [9.361, 4.646, 22.231], [4.111, 2.06, 23.335], [0.612, 7.309, 23.333], [9.328, 3.509, 18.464], [7.61, 7.31, 23.333], [0.147, 0.089, 17.882], [0.441, 6.321, 19.6], [9.401, -0.399, 20.075], [7.61, 0.81, 21.75], [0.611, 2.059, 23.334], [0.502, 1.004, 19.608], [2.362, 8.458, 23.765], [0.872, 7.902, 18.574], [0.612, 3.531, 21.945], [0.607, 0.808, 21.749], [2.361, 3.209, 23.763], [9.36, 6.014, 23.703], [7.608, 6.059, 21.748], [-0.034, 5.324, 17.868], [0.458, -0.112, 15.847], [5.859, 6.016, 23.703], [9.361, 3.205, 23.756], [2.33, 5.264, 19.77], [2.363, 9.896, 22.236], [9.448, 8.836, 18.306], [5.861, 0.767, 23.705], [5.861, 4.646, 22.232], [9.226, 2.1, 19.926], [9.318, 4.839, 20.09], [7.632, 6.227, 19.585], [4.332, 1.135, 16.189], [7.61, 8.783, 21.945], [5.861, 9.896, 22.235], [9.362, 8.454, 23.756], [5.862, 3.208, 23.76], [7.595, 0.894, 19.579], [4.109, 6.057, 21.746], [7.759, 7.512, 17.866], [5.994, 7.383, 19.744], [9.222, 3.689, 16.297], [5.92, 4.842, 20.123], [4.111, 3.53, 21.946], [4.11, 7.308, 23.333], [7.608, -0.485, 18.072], [5.235, 2.917, 16.486], [7.611, 2.06, 23.334], [5.933, 8.749, 18.208], [5.832, 3.491, 18.382], [4.111, 8.781, 21.946], [4.49, 5.082, 18.046], [4.21, 0.864, 19.63], [4.308, 6.22, 19.663], [9.362, 9.896, 22.233], [0.615, 8.782, 21.946], [2.361, 4.645, 22.233], [7.61, 3.532, 21.944], [5.841, -0.446, 20.08], [7.551, 4.857, 18.046], [7.63, 2.293, 17.971], [9.26, 7.416, 19.885], [2.529, 6.043, 16.39], [9.361, 0.764, 23.706], [0.61, 6.057, 21.748], [3.772, 2.558, 18.667], [0.748, 2.757, 18.604], [8.173, 1.847, 10.902], [0.734, 9.654, 13.962], [7.394, 8.953, 14.803], [5.933, 2.087, 19.843], [7.762, 2.182, 15.48], [8.166, 3.104, 13.447], [2.885, 7.997, 16.884], [2.474, 4.176, 17.742], [9.002, 5.854, 16.29], [0.895, 3.32, 14.52], [9.531, 1.046, 15.246], [5.1, 8.028, 16.551], [5.669, 0.502, 15.046], [2.322, 0.873, 15.811], [4.769, 5.275, 14.652]]}, "run_times": ["melt and quench of 2 cells with the learned potential PET-MAD, 64 runs (160 atoms): 1,852 to 6,949 s each on 4 vCPUs (AMD EPYC, Intel Xeon).", "r²SCAN relaxation, 125 runs (160 atoms): 99 to 931 s each on 16 vCPUs (AMD EPYC, Intel Xeon).", "HSE06 single point, 3 runs (160 atoms): 389 to 431 s each on 16 vCPUs (AMD EPYC)."]}